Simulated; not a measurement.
{"formula": "Mg2RhGa", "space_group": "P6_3/mmc", "property": "orbital make-up of the electronic states", "method": {"name": "r²SCAN, with Löwdin's projections of the states", "program": "our DFT code", "known_error": "In our tests on 61 crystals, our DFT code and VASP agreed within 0.05 eV on a centre and 1 point on a share nine times in ten, but another choice of orbitals often changes a share by 10 to 60% of itself, and typically moves a centre by 0.1 eV, or by 0.3 for an early metal's d and 0.7 for a metal's p."}, "notes": ["Our DFT code projects the states on free atoms' orbitals, made orthogonal by Löwdin's method, and our own script averages over energy, so counts and shares are approximate.", "A shell's centre is the mean energy of the middle 80% of its filled states, over all its element's atoms, and its marks are the means around their 10% and 90% points. Its count includes its share of the bonds, so a formally empty shell has one too.", "Energies are from the Fermi level, and states are counted down to −12 eV, or −17 for Ga 4s and Ga 4p. A shell may have gaps between its marks, so its centre is a mean and needn't be a level. Weight in a distant band can pull a mark far out, and the centre too.", "Densities of states are of both spins, and are converged to about 5%, except beside narrow peaks and in dips. Those at the Fermi level are averaged over about 0.1 eV, so beside a steep edge they take in its tail.", "The rest of the states lies in shells that aren't named, such as most elements' outer s, or in no orbital, as between the atoms. Most metals' empty p shells aren't projected on, so their neighbours' counts and shares take in part of that weight."], "structure": {"cell": {"a": 4.323, "c": 8.635}, "sites": [["Mg", "4f", "1/3", "2/3", 0.5832], ["Rh", "2c", "1/3", "2/3", 0.25], ["Ga", "2b", 0, 0, 0.25]], "relaxed_in": "r²SCAN", "starting_structure": "a calculated one from the Alexandria database"}, "values": {"filled_shells": {"Rh 4d": {"electrons_per_atom": 8.7, "centre_eV": -2.43, "lower_mark_eV": -3.9, "upper_mark_eV": -1.2}, "Ga 4s": {"electrons_per_atom": 1.4, "centre_eV": -6.63, "lower_mark_eV": -8.2, "upper_mark_eV": -2.4}, "Ga 4p": {"electrons_per_atom": 2.8, "centre_eV": -2.88, "lower_mark_eV": -5.0, "upper_mark_eV": -0.3}}, "states_at_the_fermi_level_per_eV_per_atom": 0.57, "mean_states_per_eV_per_atom_in_ranges_from_the_fermi_level": {"−1.5 to 0 eV": 0.44, "−0.3 to 0 eV": 0.52, "0 to 0.3 eV": 0.52, "0 to 1.5 eV": 0.27}, "shares_at_the_fermi_level_percent": {"Ga 4p": 41, "Rh 4d": 26, "Ga 4s": 3, "the rest": 31}, "states_at_the_fermi_level_per_eV_per_atom_of_its_element": {"Rh 4d": 0.59, "Ga 4s": 0.067, "Ga 4p": 0.94}}, "ground_state": {"method": "r²SCAN", "program": "our DFT code", "energy_above_hull_meV_per_atom": 11, "magnetic_order": "none"}, "notes_on_the_results": {"notes": ["Within 1.5 eV of the Fermi level the density of states, per eV and atom and averaged over about 0.1 eV, is highest (0.59) at +0.05 eV. Within 1.5 eV of the Fermi level it is lowest (0.17) at +1.10 eV."]}, "run_times": {"this_property": ["Our DFT code, r²SCAN single point with density of states (8 atoms, 400 k-points, 2,592-point k-mesh for the density of states): 30 s on 4 vCPUs (AMD EPYC)."]}}